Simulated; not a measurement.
{"formula": "Sr2CrN3", "space_group": "Cmcm", "property": "magnetic ordering temperature, exchange couplings and magnons", "method": {"name": "r²SCAN linear response, with a classical Monte Carlo", "program": "The DFT code and UppASD 6.0.2"}, "notes": ["The spins are turned slightly, with all the electrons free to relax, and the energy is mapped on E = −Σ J e·e over pairs of unit vectors, so a positive J favours parallel spins.", "The model leaves out anisotropy, which can hold a collinear order against a small gain.", "The Curie–Weiss temperature is much rougher than an ordering temperature, and can have the wrong sign where couplings compete.", "A coupling's neighbours are the number of such pairs that an atom of its first site has, on average."], "caution": "Some of these results are doubtful; see the notes after them.", "values": {"curie_temperature_K": null, "mean_field_temperature_K": null, "curie_weiss_temperature_K": -20, "model_keeps_the_order": false, "magnon_bandwidth_meV": null, "mean_spins_with_what_they_induce_μB": {"Cr": 0.38}, "chief_couplings": [{"pair": "Cr–Cr", "distance_Å": 3.59, "neighbours": 2, "J_meV": -9.0}, {"pair": "Cr–Cr", "distance_Å": 4.77, "neighbours": 2, "J_meV": 1.4}, {"pair": "Cr–Cr", "distance_Å": 5.55, "neighbours": 2, "J_meV": -1.7}, {"pair": "Cr–Cr", "distance_Å": 6.15, "neighbours": 2, "J_meV": 1.3}, {"pair": "Cr–Cr", "distance_Å": 6.4, "neighbours": 4, "J_meV": 0.37}, {"pair": "Cr–Cr", "distance_Å": 8.63, "neighbours": 2, "J_meV": 9.2}, {"pair": "Cr–Cr", "distance_Å": 11.1, "neighbours": 2, "J_meV": -7.1}, {"pair": "Cr–Cr", "distance_Å": 16.65, "neighbours": 2, "J_meV": 3.7}]}, "structure": {"cell": {"a": 11.424, "b": 6.155, "c": 5.549}, "sites": [["Sr", "8g", 0.1472, 0.2638, 0.25], ["Cr", "4c", 0, 0.8155, 0.25], ["N", "4a", 0, 0, 0], ["N", "8g", 0.1323, 0.6754, 0.25]], "relaxed_in": "r²SCAN", "starting_structure": "a guess, made by putting other elements into another crystal's structure, and relaxing or resizing it with learned potentials"}, "ground_state": {"method": "r²SCAN", "program": "dft", "energy_above_hull_meV_per_atom": 104, "magnetic_order": "ferromagnetic", "kind_of_order_is_decided_in_this_method": false}, "notes_on_the_results": {"notes": ["In this calculation it is a metal.", "All of one atom's couplings add up to: Cr −5.08 meV. The model fades them out between 12 and 24 Å, and each sum is of the faded ones, though the chief couplings are given whole. Couplings that aren't listed change these sums markedly.", "Cooled in UppASD, the model ends in a spiral or canted state, 27 meV per spin below this order. In that state the Cr–Cr pairs at 3.59 Å that are parallel in this order have a mean cosine of −0.62, and the Cr–Cr pairs at 11.10 Å that are parallel in this order have a mean cosine of −0.90.", "In a classical Monte Carlo (UppASD) the cooled state orders at 55 K, against 168 K in mean field. Since that state isn't the collinear order that was calculated, neither of its temperatures is given as a value. Couplings from small turns may not hold so far from the calculated order, so they suggest only that turning some spins would lower it. In two directions or three the order has next to no stiffness against a slow twist, since its couplings are weak there, or cancel. The Monte Carlo's figure then rests on what little holds the order together, and on the shape of the sample that was simulated, so it isn't given as a value. Whether and where the real crystal orders would also depend on quantum fluctuations and on the anisotropy, which is left out.", "The response is on a k-mesh of 512 points, with a smearing of 0.1 eV.", "A metal's distant couplings converge slowly. In our test on 142 metals of up to 16 atoms, by the force theorem, a k-mesh 1.5 times as fine, with the couplings faded out by 36 Å, changed the mean-field temperature by a median 1%. It changed those stiffnesses and magnon speeds that we would give as values by a median 3%, and one in ten by over 14%, and it reversed the order's stability against small turns in 9 of the metals.", "The remaining notes are on the crystal's structure and ground state.", "The crystal lies 104 meV per atom above another structure of this formula, a measured one (COD 7012865) in space group P-1.", "The magnetic order is undecided, since the lowest states are too close to rank with confidence. DFT often gives a metal weak moments that the real one lacks, so this one's may not be real."]}, "run_times": {"this_property": ["r²SCAN single point (12 atoms, 96 k-points, spin-polarised, light settings): 19 s on 4 vCPUs (Intel Xeon).", "r²SCAN single point with exchange couplings (12 atoms, 512 k-points, spin-polarised): 22 min on 8 vCPUs (Intel Xeon).", "UppASD, classical Heisenberg Monte Carlo temperature scan with the model's ground state (2 spins and 586 couplings per cell, supercells of some thousands of spins): 6.5 min on 2 vCPUs (AMD EPYC).", "Together these used 3.1 vCPU-hours."]}}